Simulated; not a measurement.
{"formula": "YHfZr2N4", "space_group": "R3m", "property": "optical response and colour of a metal", "method": {"name": "r²SCAN", "program": "dft", "known_error": "In our tests on 21 metals, its reflectance near 633 nm missed the measured one by 4 percentage points in the median, but by 19 to 28 in copper, TiN and AuAl₂, and in an earlier test by 38 in VN."}, "notes": ["The spectrum is that of independent particles, without local fields or spin–orbit coupling. The free electrons' damping isn't calculated, but taken as 0.1 eV. The transitions between bands are smeared by 0.1 eV, and their lifetimes, which would smooth peaks and dips, are left out.", "A reflectance is a flat surface's at normal incidence, and the colour is that of its mirror reflection in daylight. They and ε are means over polarisations. The film is free-standing and has that mean ε, and the sunlight is AM1.5G. The sphere is far smaller than the wavelength, and a value for a range is a mean over photon energy. The dip is the lowest clear local minimum from 390 to 750 nm, and its place is only rough.", "The lowest plasmon is taken as the first energy at which ε₁ rises through zero with an ε₂ under 2, or under 5 if that zero is sharp. The strongest peak of energy loss can lie far higher."], "structure": {"cell": {"a": 3.272, "c": 32.263}, "sites": [["Y", "3a", 0, 0, 0], ["Hf", "3a", 0, 0, 0.2478], ["Zr", "3a", 0, 0, 0.4999], ["Zr", "3a", 0, 0, 0.7521], ["N", "3a", 0, 0, 0.1259], ["N", "3a", 0, 0, 0.3788], ["N", "3a", 0, 0, 0.6194], ["N", "3a", 0, 0, 0.8757]], "relaxed_in": "r²SCAN", "starting_structure": "a calculated one, made by putting other elements into a structure from the Materials Project or the Crystallography Open Database and relaxing it with the learned potential PET-OMat"}, "values": {"unscreened_plasma_energy_of_free_electrons_eV": 6.7, "least_unscreened_plasma_energy_over_polarisations_eV": 6.08, "polarisation_of_plasmon_and_onset": "across c", "lowest_plasmon_eV": 2.88, "interband_onset_eV": null, "width_of_clear_window_above_plasmon_eV": 0.38, "reflectance_percent": {"450 nm": 52, "550 nm": 88, "633 nm": 91, "650 nm": 91}, "permittivity_at_633_nm": {"ε1": -11, "ε2": 1.9}, "dip_in_reflectance": {"wavelength_nm": 390, "reflectance_percent": 5}, "interband_ε2": {"0.5 eV": 14, "0.75 eV": 47, "1 eV": 14, "1.25 eV": 6.5, "1.5 eV": 3.5, "2 eV": 1.2, "3 eV": 0.89, "5 eV": 4.1}, "plasmonic_quality_−ε1/ε2_at_633_nm": 5.7, "colour_CIELAB": {"L*": 95, "a*": -10, "b*": 30, "C*": 31}, "sunlight_absorbed_by_an_opaque_piece_percent": 18, "daylight_through_a_10_nm_film_percent": 76, "width_of_hyperbolic_range_eV": 0.0, "absorption_of_a_small_sphere_in_water_um2_per_um3": {"400 to 700 nm": 60, "700 to 1350 nm": 1.5}, "mean_interband_ε2_from_800_to_2500_nm": 17}, "ground_state": {"method": "r²SCAN", "program": "dft", "energy_above_hull_meV_per_atom": 25, "magnetic_order": "none"}, "notes_on_the_results": {"notes": ["The free electrons' plasma energy is 6.70 eV (7.0 across c and 6.1 along c). The plasmon is given for light polarised across c, where the crystal conducts best. With the transitions between bands, the lowest plasmon lies at 2.88 eV, where that polarisation's ε₁ rises through zero and ε₂, with the free electrons' part, is 0.94. By axis, the lowest plasmons are: 2.88 eV across c and 2.97 eV along c.", "Up to 8 eV, the mean ε₂ of the transitions between bands has a local peak of 47 at 0.8 eV. For light polarised across c, the ε₂ of the transitions between bands is already over 1 at 0.3 eV, the lowest energy that is looked at, so no onset is given. But it falls under 1 higher up. Counting only energies below 5 eV, it stays there longest from 1.86 eV, and that stretch ends at 3.25 eV. It stays under 1 from the plasmon up to 3.25 eV, which is a clear window of 0.38 eV.", "At 633 nm, depending on the polarisation, it reflects 92% across c and 89% along c, a contrast of 3 points.", "Between 0.5 and 5 eV, a small sphere of it in water absorbs with its most prominent peak at 2.47 eV, where its cross-section for each volume is 259 μm² per μm³ and ε is −3.3 + 0.84i for the polarisation that absorbs most. The sphere's plasmon needs ε₁ near −3.5 and a small ε₂.", "From 2.88 eV to 2.97 eV, ε₁ is negative for one polarisation and positive for another. But to count as hyperbolic it has to be larger in size than ε₂ in both, and no such range is 0.05 eV wide. Within that stretch it comes nearest at 2.92 eV, where ε is 0.24 + 0.99i across c and −0.29 + 1.0i along c."]}, "run_times": {"this_property": ["r²SCAN single point with independent-particle optics (8 atoms, 675 k-points, 95 bands, k·p interpolation between the k-points): 59 s on 4 vCPUs (AMD EPYC)."]}}